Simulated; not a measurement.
{"formula": "CaC2", "space_group": "C2/m", "property": "Seebeck coefficient against doping and temperature", "of": {"carriers": "electrons"}, "method": {"name": "Boltzmann equation at a constant relaxation time, on HSE06's bands with spin–orbit coupling, as our own script fitted them to its levels and r²SCAN's", "program": "The DFT code and BoltzTraP2 26.3.1", "known_error": "In our only tests with gaps over 1 eV in r²SCAN, on three oxides and TiCoSb, whose gaps reach 2.2 eV, it fell short of all 14 measured coefficients, typically by a third."}, "notes": ["BoltzTraP2 interpolated the bands from 530 k-points that symmetry leaves distinct, and misses further points near the edges by about 1 meV.", "Each mass is that of one parabolic band with as many electrons and the same conductivity or Seebeck coefficient.", "The values without an axis are for grains of all orientations side by side. In so low a symmetry the axes are the conductivity's principal ones, which are found anew at each doping and temperature.", "While one sign of carrier conducts, the coefficient depends on how the relaxation time changes with energy, and not on its length. The second set of values has scattering in proportion to the density of states, which in doped crystals missed measurements by more, nearly always falling short, and sometimes had the wrong sign.", "The highest power factor is sought among the dopings of 10¹⁷ to 10²¹ per cm³ that give the coefficient the carriers' own sign, and leave the Fermi level within 0.5 eV of the gap.", "Doping only moves the Fermi level in the static crystal's bands, which is crude at 10²¹ per cm³. Phonon drag and polarons are left out, and whether the crystal can be so doped or so heated isn't calculated.", "The remaining notes are on the crystal's structure and ground state.", "The gap in r²SCAN is typically 20 to 30% too narrow, by our tests."], "values": {"net_doping_per_cm3": [1e+18, 1e+19, 1e+20, 1e+21], "seebeck_coefficient_microvolt_per_K": {"300 K": [-485, -289, -117, -29], "600 K": [-575, -378, -190, -58], "900 K": [-628, -431, -238, -84]}, "seebeck_coefficient_with_scattering_by_density_of_states_microvolt_per_K": {"300 K": [-436, -243, -84, -17], "600 K": [-527, -330, -148, -34], "900 K": [-579, -382, -192, -51]}, "seebeck_coefficient_by_axis_microvolt_per_K": {"best conducting": {"300 K": [-485, -289, -117, -29], "600 K": [-574, -377, -189, -57], "900 K": [-628, -430, -237, -82]}, "second": {"300 K": [-485, -290, -117, -30], "600 K": [-575, -378, -190, -59], "900 K": [-629, -431, -239, -85]}, "third": {"300 K": [-485, -289, -117, -30], "600 K": [-575, -378, -190, -58], "900 K": [-629, -431, -239, -85]}}, "conductivity_over_relaxation_time_1e18_per_ohm_m_s": {"300 K": [0.056, 0.56, 5.5, 51], "600 K": [0.055, 0.55, 5.4, 50], "900 K": [0.054, 0.54, 5.3, 50]}, "conductivity_over_relaxation_time_by_axis_1e18_per_ohm_m_s": {"best conducting": {"300 K": [0.074, 0.74, 7.3, 66], "600 K": [0.073, 0.72, 7.2, 66], "900 K": [0.071, 0.71, 7.0, 65]}, "second": {"300 K": [0.048, 0.48, 4.8, 44], "600 K": [0.047, 0.47, 4.7, 44], "900 K": [0.046, 0.46, 4.6, 43]}, "third": {"300 K": [0.046, 0.46, 4.5, 42], "600 K": [0.045, 0.45, 4.5, 42], "900 K": [0.044, 0.44, 4.4, 41]}}, "fermi_level_above_the_conduction_band_bottom_eV": {"300 K": [-0.08, -0.02, 0.08, 0.37], "600 K": [-0.22, -0.1, 0.05, 0.36], "900 K": [-0.37, -0.19, 0.0, 0.35]}, "conductivity_mass_in_electron_masses": {"300 K": [0.5, 0.5, 0.51, 0.56], "600 K": [0.51, 0.51, 0.52, 0.56], "900 K": [0.52, 0.52, 0.53, 0.57]}, "seebeck_mass_in_electron_masses": {"300 K": [0.94, 0.94, 0.94, 0.98], "600 K": [0.94, 0.94, 0.95, 0.98], "900 K": [0.95, 0.95, 0.95, 0.98]}, "highest_power_factor_over_relaxation_time_1e10_W_per_m_K2_s": {"300 K": 7.6, "600 K": 21, "900 K": 38}, "doping_at_that_power_factor_per_cm3": {"300 K": 8e+19, "600 K": 2e+20, "900 K": 4e+20}, "seebeck_coefficient_at_that_power_factor_microvolt_per_K": {"300 K": -129, "600 K": -130, "900 K": -134}, "gap_of_these_bands_eV": 3.59}, "structure": {"cell": {"a": 7.172, "b": 3.824, "c": 7.393, "beta": 107.03}, "sites": [["Ca", "4i", 0.2033, 0, 0.2465], ["C", "4i", 0.0792, 0, 0.5641], ["C", "4i", 0.4516, 0, 0.058]], "relaxed_in": "r²SCAN", "starting_structure": "a calculated one from the Materials Project"}, "ground_state": {"method": "r²SCAN", "program": "dft", "energy_above_hull_meV_per_atom": 90, "magnetic_order": "none"}, "notes_on_the_results": {"notes": ["The bands are r²SCAN's, corrected by a fit to HSE06's own levels at 89 k-points. Near the edges the fit misses a point that is left out of it by about 20 meV, on average.", "The bands have a gap of 3.59 eV, against a gap of 2.61 eV in r²SCAN with spin–orbit coupling.", "Within 0.3 eV of their bottom, the conduction bands have minima at the zone-boundary point k = (0.5, 0.5, −0.5) (2 valleys). Here k is in the reciprocal axes of the conventional cell. Near the valence band's top the fit misses one of HSE06's own levels by 69 meV. Valleys with a barrier of under 15 meV between them count as one."]}, "run_times": {"this_property": ["r²SCAN+SOC single point with band energies, 5 runs (6 atoms, 100 k-points): from 5 s (bands at 33 k-points) to 19 s (bands at 310 k-points) on 16 vCPUs (AMD EPYC), summing to 51 s.", "r²SCAN+SOC single point with band energies (6 atoms, 100 k-points, bands at 21 k-points): 11 s on 4 vCPUs (AMD EPYC).", "Gaussian-process model of a hybrid's correction to the bands, 4 runs: 2 to 3 s each on 4 vCPUs (Intel Xeon), summing to 10 s.", "HSE06+SOC single point with band energies, 3 runs (6 atoms, 64 k-points, light settings): from 20 s to 22 s (both of those: bands at 20 k-points) on 16 vCPUs (AMD EPYC), summing to 64 s.", "BoltzTraP2, band interpolation and Boltzmann transport (6 atoms, 6 bands, 530 irreducible k-points): 9 s on 4 vCPUs (Intel Xeon).", "BoltzTraP2, band interpolation and search for valleys (6 atoms, 6 bands, 530 irreducible k-points): 6 s on 4 vCPUs (Intel Xeon).", "Together these used 33 vCPU-minutes."]}}